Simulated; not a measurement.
{"formula": "ScCu5Sn2", "space_group": "P4/mmm", "property": "electric field gradients and quadrupole couplings", "method": {"name": "r²SCAN", "program": "dft", "known_error": "In our tests on 74 crystals, 83 quadrupole couplings of various elements lay typically 10% from the measured ones, and within 25% four times in five, though small ones can be far off."}, "notes": ["The gradients are for atoms at rest. Vzz is the tensor's principal value of largest size. A coupling is the size of eQVzz/h, for the isotope's tabulated quadrupole moment Q (Stone, IAEA, INDC(NDS)-0833, 2021). A site's number counts its element's sites in the structure's order.", "Spin–orbit coupling is left out, which can move the gradients at and beside Sn. In our tests it moved some heavy elements' by next to nothing, and Bi's in Bi₂Se₃ by over half.", "The remaining notes are on the crystal's structure and ground state.", "r²SCAN puts grey tin, the reference for Sn, about 0.1 eV per atom too far below white tin, the metal (against the real difference in Mehl et al., arXiv:2010.07168). So a metal's formation energy can be about 0.1 eV too high for each Sn atom, as our fit to measured intermetallics also finds, with a wide scatter. That changes its energy above the hull only where elemental Sn is a competing phase."], "caution": "Some of these results are doubtful; see the notes after them.", "structure": {"cell": {"a": 4.267, "c": 6.727}, "sites": [["Sc", "1a", 0, 0, 0], ["Cu", "1d", 0.5, 0.5, 0.5], ["Cu", "4i", 0, 0.5, 0.2728], ["Sn", "1b", 0, 0, 0.5], ["Sn", "1c", 0.5, 0.5, 0]], "relaxed_in": "r²SCAN", "starting_structure": "a calculated one from the Open Quantum Materials Database"}, "values": {"sites": {"Sc": {"Vzz_1e21_V_per_m2": 0.3, "asymmetry": 0.0, "isotope": "45Sc", "quadrupole_coupling_size_MHz": 1.61, "highest_NQR_line_MHz": 0.345}, "Cu1": {"Vzz_1e21_V_per_m2": 0.75, "asymmetry": 0.0, "Vzz_axis": "along c", "isotope": "63Cu", "quadrupole_coupling_size_MHz": 4.0, "highest_NQR_line_MHz": 2.0}, "Cu2": {"Vzz_1e21_V_per_m2": -0.1, "asymmetry": 0.34, "Vzz_axis": "at right angles to c", "isotope": "63Cu", "quadrupole_coupling_size_MHz": 0.522, "highest_NQR_line_MHz": 0.266}, "Sn1": {"Vzz_1e21_V_per_m2": -6.55, "asymmetry": 0.0}, "Sn2": {"Vzz_1e21_V_per_m2": 14.9, "asymmetry": 0.0}}}, "ground_state": {"method": "r²SCAN", "program": "dft", "energy_above_hull_meV_per_atom": 125, "magnetic_order": "none"}, "notes_on_the_results": {"notes": ["At Cu2, a coarser mesh of k-points changes the gradient by 34%.", "By Löwdin's projections, Cu1's d orbitals hold 9.83 electrons, and dxy + dx²−y² − (dxz + dyz)/2 − dz² is −0.02, with z along the axis of Vzz; Cu2's d orbitals hold 9.77 electrons, and dxy + dx²−y² − (dxz + dyz)/2 − dz² is −0.02, with z along the axis of Vzz. These counts move charge from anions to cations, so they compare only between sites with like neighbours, and to about 0.03 electron. A positive imbalance makes Vzz more positive, but uneven p orbitals, which aren't counted, often outweigh it.", "At Sc, Sn1 and Sn2, a coarser mesh of k-points may change the gradient by up to a quarter, or by 0.04 × 10²¹ V/m² where it is small."]}, "run_times": {"this_property": ["r²SCAN single point with electric field gradients (8 atoms, 3,136 k-points): 13 s on 16 vCPUs (AMD EPYC).", "r²SCAN single point with electric field gradients (8 atoms, 1,536 k-points): 32 s on 4 vCPUs (AMD EPYC).", "r²SCAN single point (8 atoms, 640 k-points): 26 s on 4 vCPUs (AMD EPYC).", "Together these used 7.3 vCPU-minutes."]}}